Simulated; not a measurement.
{"property": "capture of carriers at a defect's level", "host": "β-Ga₂O₃", "formula": "Ga2O3", "space_group": "C2/m", "defect": "C on a site of O next to Hf on a site of Ga", "symbol": "C_O–Hf_Ga", "level": "(0/-1)", "lies_on": "site 2 of Ga's 2 kinds (6 O at a mean 2.00 Å in the crystal) and site 2 of O's 3 kinds (4 Ga at a mean 2.01 Å in the crystal)", "series": ["Capture at the levels of C_O–Hf_Ga in β-Ga₂O₃", "Capture at the (0/-1) level of C_O in β-Ga₂O₃, alone and with a neighbouring defect", "Capture at the (0/-1) level of Hf_Ga in β-Ga₂O₃, alone and with a neighbouring defect"], "method": "Every value is calculated by DFT, and not measured, in our plane-wave PAW DFT code. Each is under its method's name: the screened hybrid HSE06; DD-r²SCAN, which is r²SCAN with a share of 1/ε∞ = 0.265 of unscreened exact exchange; the middle-range hybrid HISS; or plain r²SCAN, whose gap is too narrow. The cell has 170 sites, on r²SCAN's lattice, with one mean-value k-point and smooth cutoffs centred on 510 eV (HSE06 and HISS) and 540 eV (DD-r²SCAN and r²SCAN). Each charge's start came from a search of many sites, shapes and spins in r²SCAN and HSE06, on an earlier build. HSE06 relaxed those starts. To find two states that a downhill path joins, one charge's structure is then given the other charge and relaxed. Each method relaxed both states at those spins, and followed each along the line through the minima, with closed shells kept unpolarised. Lower electronic states were searched for at both minima's structures, and not at the other points. The points take a looser SCF tolerance than the default, which moved a test's energy by under 0.2 meV. Where the carrier leaves its orbital on the defect, the difference of the two curves is extended as a straight line. Levels have Kumagai and Oba's correction (Phys. Rev. B 89, 195205), and count from that method's own band edges. The ions beyond the cell are added, as a second vibration that a point charge displaces, to the relaxation energies, Huang–Rhys factors, light, barriers and cross-sections. Cross-sections follow Alkauskas, Yan and Van de Walle (Phys. Rev. B 90, 075202), on each method's anharmonic curves. All take HSE06's electron–phonon coupling with the bands within 26 meV of the edge, uncorrected for the cell's charge, and a point charge's Sommerfeld factor at HSE06's harmonic mean mass. That analysis is by our own code. There is no spin–orbit coupling, dispersion term, vibrational entropy or narrowing of the gap by vibrations.", "lab_check": {"result": "This kind missed most of the marks that were set before it was compared with measurements. Only its levels passed. The figures are HSE06's, mostly for Si, Ge and GaN, and no gate oxide or silicon nitride was checked.", "levels": "Passed in HSE06 and DD-r²SCAN, and missed in the other two. 55 of 57 were found, and missed by 0.13 eV on average (10% of the gap), and by up to 0.67. DD-r²SCAN's missed by 0.13, HISS's by 0.18 and r²SCAN's by 0.28. Differences within a host missed by 0.14 eV, which is 90% of their mean size, though those over 0.2 eV had the right sign in 93% of pairs. The only three in oxides (Ga₂O₃ and ZnO) were all about 0.4 eV too shallow (34 to 71% of their depth). HSE06's gaps of GaN and AlN are 8% too narrow, and the other hybrids' 5 to 16% too wide. Oxides' gaps may be further off.", "relaxation_energies": "Missed. 20 were too large by 0.17 eV on average (53% of the measured mean), as an offset and not a factor, and the other hybrids' were larger still. In GaN about 0.07 eV of that comes from how the measured ones are defined. Changes within a host were good to 28%, and those over 0.1 eV had the right sign in 96% of pairs. Ten phonon energies were 37% too low, largely as they leave out the ions beyond the cell.", "light": "Missed. All 16 energies were too low, by 0.45 eV on average (17%; DD-r²SCAN's missed by 12% and HISS's by 11%) and by up to 1.3 in ZnO, though changes over 0.2 eV within a host all had the right sign. Ten widths in GaN were within 11% on average, but their order was unreliable.", "cross_sections": "Missed badly. 30 of 44 got a value. The 16 that release under three times their relaxation energy were off by a median factor of 10, and by up to 10⁵. The other 14 were off by a median factor of about 6,000, and by up to 10¹⁰ or more, nearly all too low, as were all 7 at attractive centres.", "barriers": "Missed. The cross-sections' own had a value for only 11, which missed by 0.02 eV on average, or as much as their size. Of the 16 classical barriers on the curves, 8 were under 0.1 eV, and the rest were 0.12 to 2.3 eV. So a high barrier or a small cross-section here doesn't show that the real capture is slow."}, "known_error": "A random sample, of 69 levels of 25 defects, was repeated in HSE06 in a cell about twice as large, at one k-point. In gaps over 2 eV the levels moved by 0.3% of the gap on average, the relaxation energies by 1.5% of their mean and the barriers by 5% of theirs. In narrower gaps those were 1.3%, 7% and 27%, the last mostly in a few cases. Cross-sections typically moved under twofold, but at worst by over 10⁵ (in Ge). By the later, fuller set of those repeats, about one in nine distances between the minima, and one in seven Huang–Rhys factors, moved by 10% or more. Searching 26 crossings in all coordinates changed their barriers by about 20% of their mean, and lowered 5 by over 0.1 eV. In a small cell, VASP's HSE06 repeated 172 sums of the two relaxation energies to 0.3% of their mean in the wider gaps, and to 0.5% in the narrower. In one more it ended in another electronic state, and was 55% higher. A barrier that rests on an extended curve is rough. Searching 61 defects again, with three times the random moves, found a lower state at 7 of their 183 stable charges (4%).", "definitions": "Q is the mass-weighted distance along the straight line from the higher charge's minimum (x = 0) to the lower's (x = 1). A charge's relaxation energy is its energy at the other's structure above its own minimum. Its phonon energy is from the cell's curvature along Q about that minimum, and its Huang–Rhys factor counts the phonons in its relaxation. A barrier on the curves is the least classical energy at which the two states meet, with the carrier at its band's edge. Tunnelling or a crossing off the line can make a real activation energy far lower, and a repulsive centre's field adds to it. Marcus's is (released − λ)²/4λ, for the mean relaxation energy λ, where the two are within twofold. A capture is inverted if it releases more than the final charge's relaxation energy. Light's energies are vertical ones, between the level and that band's edge. They're given where they lie in the gap and both charges keep the carrier on the defect, and don't show that it glows. A width is at half height, for a Gaussian. It takes one vibration along the line for all those in the cell, and so is narrower than they would give wherever soft and stiff ones both take part. A cross-section is for direct capture by many phonons alone, into one final structure, and is the coefficient over √(3kT/m), with the density-of-states mass. It leaves out capture through excited or hydrogen-like states, other vibrations, Auger capture and light, so a real one can be far larger. The carrier is taken to be in its band, though many oxides trap holes by themselves. A host's atom between the sites, with an empty site beside it, has sometimes just swung aside by about 1 Å, with its bonds whole. A small v is a vacancy.", "notes_with_values_in_HSE06_unless_they_name_another_method": ["In this host HSE06 traps a hole with no defect, about 0.24 eV from its band's edge. So a defect binds one only by as much as its level is deeper than that.", "Some of these results are doubtful; see the notes after them."], "band_gap_eV": {"HSE06": 4.21, "DD-r²SCAN": 5.54, "HISS": 5.39, "r²SCAN": 3.02}, "level_above_valence_band_eV": {"HSE06": 3.01, "DD-r²SCAN": 3.83, "HISS": 3.71, "r²SCAN": 2.24}, "distance_between_the_minima_u½Å": {"HSE06": 2.25, "DD-r²SCAN": 2.23, "HISS": 2.21, "r²SCAN": 2.23}, "longest_move_of_an_atom_Å": {"HSE06": 0.12, "DD-r²SCAN": 0.12, "HISS": 0.12, "r²SCAN": 0.12}, "part_of_each_relaxation_energy_from_ions_beyond_the_cell_eV": 0.3, "states": [{"charge": 0, "net_spin_μB": 1, "structure_in_HSE06": "One Hf lies on a 6-fold site of Ga, with 5 O at 2.00 to 2.20 Å and 1 C at 2.22 Å. Those two atoms are 2.22 Å apart.", "relaxation_energy_eV": {"HSE06": 0.98, "DD-r²SCAN": 1.03, "HISS": 1.06, "r²SCAN": 0.91}, "phonon_energy_meV": {"HSE06": 34, "DD-r²SCAN": 35, "HISS": 36, "r²SCAN": 32}, "Huang_Rhys_factor": {"HSE06": 24.0, "DD-r²SCAN": 25.0, "HISS": 25.0, "r²SCAN": 23.0}}, {"charge": -1, "net_spin_μB": 0, "structure_in_HSE06": "One Hf lies on a 6-fold site of Ga, with 5 O at 2.00 to 2.26 Å and 1 C at 2.11 Å. One C lies on a 4-fold site of O, with 3 Ga at 1.87 to 1.97 Å and 1 Hf at 2.11 Å. Those two atoms are 2.11 Å apart.", "relaxation_energy_eV": {"HSE06": 0.99, "DD-r²SCAN": 1.05, "HISS": 1.07, "r²SCAN": 0.93}, "phonon_energy_meV": {"HSE06": 34, "DD-r²SCAN": 36, "HISS": 37, "r²SCAN": 33}, "Huang_Rhys_factor": {"HSE06": 24.0, "DD-r²SCAN": 25.0, "HISS": 25.0, "r²SCAN": 23.0}}], "electron_capture": {"reaction": "C_O–Hf_Ga(0) + e⁻ → C_O–Hf_Ga(-1)", "centre": "neutral", "energy_released_eV": {"HSE06": 1.2, "DD-r²SCAN": 1.71, "HISS": 1.68, "r²SCAN": 0.78}, "barrier_on_the_curves_eV": {"HSE06": 0.01, "HISS": 0.09, "r²SCAN": 0.01}, "Marcus's_barrier_eV": {"HSE06": 0.01, "DD-r²SCAN": 0.11, "HISS": 0.09, "r²SCAN": 0.01}, "emitted_light_eV": {"HSE06": 0.21, "DD-r²SCAN": 0.67, "HISS": 0.61}, "its_width_at_0_K_eV": {"DD-r²SCAN": 0.53}, "absorbed_light_that_frees_the_carrier_eV": {"HSE06": 2.18, "DD-r²SCAN": 2.74, "HISS": 2.74, "r²SCAN": 1.69}, "direct_multiphonon_cross_section_at_300_K_cm²": {"HSE06": 2.6e-15, "DD-r²SCAN": 2.4e-16, "HISS": 3.7e-16, "r²SCAN": 2.5e-15}, "its_range_among_the_hybrids_in_decades": 1.0, "in_HSE06": {"coupling_eV_per_u½Å": 0.023, "coupling_taken_at": "C_O–Hf_Ga(-1)", "Sommerfeld_factor_at_300_K": 1.0, "coefficient_at_300_K_cm³_per_s": 5.9e-08, "cross_section_cm²": {"150 K": 3.6e-15, "450 K": 2.1e-15}, "its_activation_energy_near_300_K_eV": -0.01}}, "hole_capture": {"reaction": "C_O–Hf_Ga(-1) + h⁺ → C_O–Hf_Ga(0)", "centre": "attractive", "energy_released_eV": {"HSE06": 3.01, "DD-r²SCAN": 3.83, "HISS": 3.71, "r²SCAN": 2.24}, "Marcus's_barrier_eV": {"HSE06": 1.04, "DD-r²SCAN": 1.88, "HISS": 1.64, "r²SCAN": 0.47}, "emitted_light_eV": {"HSE06": 2.03, "DD-r²SCAN": 2.8, "HISS": 2.65, "r²SCAN": 1.33}, "its_width_at_0_K_eV": {"HSE06": 0.5, "DD-r²SCAN": 0.52, "HISS": 0.53, "r²SCAN": 0.48}, "absorbed_light_that_frees_the_carrier_eV": {"HSE06": 4.0, "DD-r²SCAN": 4.88, "HISS": 4.78}, "doubts_on_the_cross_section": "In HSE06 the capture releases over three times its relaxation energy, where one vibration gives far too little, and other routes usually take over. An attractive centre often captures much faster through its hydrogen-like states.", "direct_multiphonon_cross_section_at_300_K_cm²": {"HSE06": 7.6e-24, "DD-r²SCAN": "under 1e-24", "HISS": "under 1e-24", "r²SCAN": 6.7e-19}, "in_HSE06": {"coupling_eV_per_u½Å": 0.0088, "coupling_taken_at": "C_O–Hf_Ga(0)", "Sommerfeld_factor_at_300_K": 28.0, "coefficient_at_300_K_cm³_per_s": 4.6e-17, "cross_section_cm²": {"150 K": "under 1e-24", "450 K": 1.3e-22}, "its_activation_energy_near_300_K_eV": 0.15}}, "agreement_between_methods": {"the_level_lies": {"in the gap's upper half": "HSE06, DD-r²SCAN, HISS and r²SCAN"}, "the_lower_barrier_on_the_curves_is": {"the electron's": "HSE06, DD-r²SCAN, HISS and r²SCAN"}, "the_electron's_capture_is": {"inverted": "HSE06, DD-r²SCAN and HISS", "not inverted": "r²SCAN"}, "the_hole's_capture_is": {"inverted": "HSE06, DD-r²SCAN, HISS and r²SCAN"}, "range_of_λ_among_the_hybrids_as_percent_of_its_mean": 8}, "atoms_in_HSE06": {"orbital_that_takes_the_carrier": "By Löwdin's projections at x = 0.5 and one k-point, which can make like atoms differ, it has 60% on C1 (mostly p) and 12% on Hf1 (mostly d), and 1% on the half of the atoms that is furthest from the defect.", "bonds_and_near_distances_that_change_most_Å_from_0_to_-1": ["Ga2–O4 2.332 → 2.510", "Hf1–C1 2.225 → 2.107", "O2–Hf1 2.047 → 2.147", "O1–Ga3 2.062 → 2.159", "Ga3–C1 2.033 → 1.968", "Ga2–O6 2.280 → 2.338"], "columns": "atom | place at x = 0, in Å from the defect's middle | move to x = 1, in Å | moments at x = 0 and 1, in μB | Bader charges likewise", "nearest_atoms": ["Hf1 | -0.09 -0.80 0.77 | 0.00 0.04 0.00 | 0.14 0.00 | 2.69 2.64", "C1 | 0.09 0.80 -0.77 | -0.01 -0.07 0.05 | 0.57 0.00 | -1.44 -1.78", "Ga1 | 1.52 0.67 -2.03 | -0.06 0.00 0.05 | 0.04 0.00 | 1.79 1.75", "Ga2 | -1.74 0.66 -1.51 | 0.10 0.06 -0.05 | 0.04 0.00 | 1.89 1.82", "O1 | -0.45 0.71 2.04 | -0.04 0.00 0.03 | 0.00 0.00 | -1.36 -1.36", "Ga3 | -0.01 2.21 0.69 | -0.01 -0.01 -0.11 | 0.04 0.00 | 1.92 1.86", "O2 | -0.35 -2.46 1.94 | 0.00 -0.08 0.01 | 0.03 0.00 | -1.35 -1.37", "O3 | 1.95 -0.86 1.07 | 0.01 -0.02 0.04 | 0.01 0.00 | -1.36 -1.36", "O4 | -2.04 -1.02 0.08 | 0.00 -0.09 0.04 | 0.00 0.00 | -1.38 -1.38", "O5 | 0.13 -2.41 -0.71 | 0.00 -0.06 0.02 | 0.01 0.00 | -1.38 -1.38", "O6 | -1.96 2.30 0.05 | -0.03 0.08 -0.01 | 0.03 0.00 | -1.34 -1.35"]}, "curves_in_HSE06": {"columns": "x | Q in u½Å | the cell's energy in eV above its own minimum, of C_O–Hf_Ga(0) | of C_O–Hf_Ga(-1). Brackets mark a point that the curve leaves out, as one charge's electrons are changing their state there or before it, and a dash one that wasn't obtained.", "points": ["-1.41 | -3.18 | 1.403 | (3.767)", "-0.93 | -2.09 | 0.603 | 2.508", "-0.45 | -1.02 | 0.142 | 1.447", "0.00 | 0.00 | 0.000 | 0.695", "0.25 | 0.56 | 0.043 | 0.393", "0.50 | 1.13 | 0.171 | 0.176", "0.75 | 1.69 | 0.384 | 0.044", "1.00 | 2.25 | 0.681 | 0.000", "1.45 | 3.26 | 1.411 | 0.142", "2.39 | 5.38 | 3.759 | 1.404", "2.88 | 6.50 | (5.312) | 2.606"]}, "host_crystal": {"primitive_cell_Å": ["0.0000 3.0398 0.0000", "-1.3888 0.0000 5.6410", "6.1283 -1.5199 0.0022"], "supercell_matrix": [[-2, -2, -1], [-4, 1, 0], [1, -1, -2]], "nearest_image_Å": 12.6, "means_over_directions_in_r²SCAN": {"optical_permittivity": 3.78, "static_permittivity": 11.0, "mean_longitudinal_optical_phonon_meV": 80}, "masses_of_one_band_and_valley_in_HSE06": {"electron": {"density_of_states": 0.27, "harmonic_mean": 0.27}, "hole": {"density_of_states": 3.7, "harmonic_mean": 3.6}}}, "notes_on_the_results": {"notes_with_values_in_HSE06_unless_they_name_another_method": ["C_O–Hf_Ga(0) is never the lowest charge (a negative U), by at least 0.21 eV: +1 and -1 are equal at 3.22 eV from the valence band's edge, though their lowest states and its own aren't all on one kind of site.", "In the search for starts this pair at 0 lay above its separated parts at every Fermi level, so there it isn't bound, and would last only while they can't move."]}, "run_times": ["HSE06 relaxation and search for lower electronic states in our DFT code, 3 runs (170 atoms): 22 to 31 s each on one H100.", "HSE06 in our DFT code: both charges' relaxations, the points of both curves, and the searches for lower electronic states (170 atoms): 244 s on one H100.", "HSE06 relaxation of the perfect supercell, and band edges in the primitive cell, in our DFT code (170 atoms): 19 s on one H200.", "HSE06 electron–phonon couplings with the band edges in our DFT code (170 atoms): 186 s on one H100.", "DD-r²SCAN in our DFT code: both charges' relaxations, the points of both curves, and the searches for lower electronic states (170 atoms): 322 s on one H100.", "DD-r²SCAN relaxation of the perfect supercell, and band edges in the primitive cell, in our DFT code (170 atoms): 17 s on one H200.", "HISS in our DFT code: both charges' relaxations, the points of both curves, and the searches for lower electronic states (170 atoms): 339 s on one H100.", "HISS relaxation of the perfect supercell, and band edges in the primitive cell, in our DFT code (170 atoms): 51 s on one H200.", "r²SCAN in our DFT code: both charges' relaxations, the points of both curves, and the searches for lower electronic states (170 atoms): 1,082 s on 32 vCPUs (AMD EPYC 9755).", "r²SCAN relaxation of the perfect supercell, and band edges in the primitive cell, in our DFT code (170 atoms): 20 s on 32 vCPUs (AMD EPYC)."]}